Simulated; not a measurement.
{"formula": "Mn2Ga", "space_group": "I4/mmm", "property": "Bader charges", "method": {"name": "r²SCAN, with Bader's analysis of the density", "program": "our DFT code", "known_error": "In our tests on over 100 crystals, our DFT code's and VASP's mean charges of an element differed by 0.01 e in the median, and by about 0.3 e at most, in perchlorates, where our DFT code's match a calculation with all the electrons."}, "notes": ["A Bader charge is not an oxidation state: in a salt it's usually smaller, and in an alloy it also counts how the atoms share the space.", "Our own script averages the atoms' charges, and gives any maximum of the density on a bond between two like atoms of a non-metal or metalloid to those atoms.", "Electrons between the atoms, as in an electride, count as an atom's unless the density has a maximum there.", "The remaining notes are on the crystal's structure and ground state.", "r²SCAN can give a metal moments that are too large, or that the real one lacks, and can choose the wrong order.", "r²SCAN's large moments on Mn made several metals' volumes over 5% too large in our tests."], "caution": "The crystal's structure or ground state is in some doubt; see the notes after the results.", "values": {"mean_charges_e": {"Mn": 0.23, "Ga": -0.46}, "mean_basin_volumes_Å3": {"Mn": 13.5, "Ga": 16.5}}, "structure": {"cell": {"a": 2.868, "c": 10.588}, "sites": [["Mn", "4e", 0, 0, 0.3333], ["Ga", "2a", 0, 0, 0]], "relaxed_in": "r²SCAN", "starting_structure": "a calculated one from the Alexandria database"}, "ground_state": {"method": "r²SCAN", "program": "our DFT code", "energy_above_hull_meV_per_atom": 51, "magnetic_order": "antiferromagnetic"}, "notes_on_the_results": {"notes": ["The remaining notes are on the crystal's structure and ground state.", "Another structure of this formula, one built by analogy with a form of Ni₂Ga, in space group P3m1, lies 34 meV per atom below the crystal."]}, "run_times": {"this_property": ["Our DFT code, r²SCAN single point with Bader charges (3 atoms, 6,400 k-points, spin-polarised): 1.7 min on 4 vCPUs (AMD EPYC)."]}}